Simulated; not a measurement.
{"formula": "VPd4Au3", "space_group": "I4/mmm", "property": "relaxed structure and formation energy", "method": {"name": "r²SCAN", "program": "dft", "known_error": "On magnetic metals in our tests, it missed measured formation enthalpies by 0.08 eV per atom and volumes by 2% on average. Its competing phases and elements may have used any of our builds. Put on one zero, their energies agreed within 0.13 meV per atom in nine of ten, but about one magnetic run in fifty ended in another state."}, "notes": ["A learned potential took the relaxation's first steps, and DFT finished it. No distortion of lower symmetry was looked for, except any that an order of spins or orbitals brings, so the crystal may be unstable against one.", "The values with spin–orbit coupling rest on a further run, with no atom moved and the spins started along c. All the others leave it out.", "The hull is built from a list of measured and predicted phases of these elements, in the same method. Most of those were relaxed by a learned potential and then loosely by DFT, which in a few left the potential's cell as it was.", "In our tests the cohesive energies of 22 transition metals missed by 0.4 eV per atom on average, and a compound carries its elements' errors in proportion.", "The states at the Fermi level are averaged over about 0.1 eV.", "A label such as Au1 counts that element's sites, in the structure's order.", "The formation energy is relative to bcc V, fcc Pd (ferromagnetic in r²SCAN, unlike the real metal; the moments lower that metal by about 10 meV per Pd atom) and fcc Au.", "Our list of phases has no other structure of this formula, so none was compared.", "r²SCAN can give a metal moments that are too large, or that the real one lacks, and can choose the wrong order."], "caution": "Some of these results are doubtful; see the notes after them.", "values": {"formation_energy_eV_per_atom": -0.189, "energy_above_hull_meV_per_atom": 5, "cohesive_energy_eV_per_atom": 4.11, "band_gap_eV": 0.0, "states_at_fermi_level_per_eV_per_atom": 0.45, "unenhanced_sommerfeld_coefficient_mJ_per_K2_per_mol_of_atoms": 1.06, "density_g_per_cm3": 14.05, "volume_Å3_per_atom": 15.78, "magnetic_order": "antiferromagnetic", "kind_of_order_is_decided_in_this_method": false, "net_moment_μB_per_formula_unit": 0.0, "formation_energy_with_spin_orbit_eV_per_atom": -0.198, "band_gap_with_spin_orbit_eV": 0.0, "states_at_fermi_level_with_spin_orbit_per_eV_per_atom": 0.46, "dimensions_of_bonding": 3, "is_polar": false, "nearest_neighbours_Å": {"Pd–Au": 2.74, "V–Pd": 2.74}, "neighbours": {"V": "8 Pd at 2.74 Å and 4 Au at 2.86 Å [cuboctahedron]", "Pd": "2 V at 2.74 Å, 6 Au (2 at 2.74, 2 at 2.84 and 2 at 2.87 Å) and 4 Pd at 2.86 Å [cuboctahedron]", "Au1": "8 Pd at 2.74 Å and 4 V at 2.86 Å [cuboctahedron]", "Au2": "8 Pd (4 at 2.84 and 4 at 2.87 Å) and 4 Au at 2.86 Å [cuboctahedron]"}, "lowest_mixture_of_other_formulas": [{"formula": "VPd3Au2", "space_group": "Cmmm", "share_of_atoms": 0.5, "formation_energy_eV_per_atom": -0.213, "structure_is_from": "Alexandria"}, {"formula": "VPd6Au5", "space_group": "Immm", "share_of_atoms": 0.5, "formation_energy_eV_per_atom": -0.175, "structure_is_by_analogy": true}], "energy_above_that_mixture_meV_per_atom": 5}, "structure": {"cell": {"a": 4.045, "c": 15.428}, "sites": [["V", "2a", 0, 0, 0], ["Pd", "8g", 0, 0.5, 0.1197], ["Au", "2b", 0, 0, 0.5], ["Au", "4e", 0, 0, 0.2515]], "relaxed_in": "r²SCAN", "before_relaxation": {"source": "a guess, made by putting other elements into another crystal's structure, and relaxing or resizing it with learned potentials", "space_group": "I4/mmm", "cell": {"a": 4.023, "c": 15.558}, "sites": [["V", "2a", 0, 0, 0], ["Pd", "8g", 0, 0.5, 0.1188], ["Au", "2b", 0, 0, 0.5], ["Au", "4e", 0, 0, 0.2529]]}}, "notes_on_the_results": {"notes": ["The relaxed crystal is itself among the listed phases, one built by analogy with a form of MnPd₄Au₃.", "The magnetic order is undecided, since the lowest states are too close to rank with confidence."]}, "run_times": {"relaxation_and_ground_state": ["The learned potential PET-OMat, first guess at the structure, which DFT may not use (8 atoms): 7 s on 4 vCPUs (AMD EPYC).", "r²SCAN single point, 7 runs: from 8 s (8 atoms, 243 k-points, light settings) to 36 s (8 atoms, 800 k-points, spin-polarised) on 4 vCPUs (AMD EPYC), summing to 2.2 min.", "r²SCAN single point, 7 runs (spin-polarised): from 13 s (16 atoms, 144 k-points, light settings) to 2.5 min (32 atoms, 288 k-points) on 16 vCPUs (AMD EPYC), summing to 6.1 min.", "r²SCAN relaxation, 4 runs (spin-polarised): from 19 s (8 atoms, 400 k-points, 5 steps) to 2.4 min (16 atoms, 576 k-points, 4 steps) on 16 vCPUs (AMD EPYC), summing to 5.3 min.", "r²SCAN single point with band energies (16 atoms, 576 k-points, bands at 282 k-points, spin-polarised): 2.4 min on 16 vCPUs (AMD EPYC).", "r²SCAN single point with density of states (16 atoms, 80 k-points, 640-point k-mesh for the density of states, spin-polarised): 43 s on 16 vCPUs (AMD EPYC).", "r²SCAN+SOC single point with density of states (16 atoms, 80 k-points, 640-point k-mesh for the density of states): 3.0 min on 16 vCPUs (AMD EPYC).", "Together these used 4.8 vCPU-hours."]}}